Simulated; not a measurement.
{"formula": "UCuAsN", "space_group": "P4/nmm", "property": "Bader charges", "method": {"name": "r²SCAN, with Bader's analysis of the density", "program": "our DFT code", "known_error": "In our tests on over 100 crystals, our DFT code's and VASP's mean charges of an element differed by 0.01 e in the median, and by about 0.3 e at most, in perchlorates, where our DFT code's match a calculation with all the electrons."}, "notes": ["A Bader charge is not an oxidation state: in a salt it's usually smaller, and in an alloy it also counts how the atoms share the space.", "Our own script averages the atoms' charges, and gives any maximum of the density on a bond between two like atoms of a non-metal or metalloid to those atoms.", "Electrons between the atoms, as in an electride, count as an atom's unless the density has a maximum there.", "The values leave out spin–orbit coupling.", "The remaining notes are on the crystal's structure and ground state.", "A partly filled 5f shell has several states in r²SCAN, and a calculation can end in one that is up to 0.1 eV per atom above the lowest, with another gap and another ranking of the magnetic orders. In our tests, r²SCAN's volumes for metals with moments on uranium ran from 4% too small to 7% too large. In our tests against measurement, r²SCAN bound U₂N₃ too strongly, by 0.12 to 0.15 eV per atom, though it had UN's formation energy right.", "DFT can miss strong correlation in the 5f bands of uranium, so the real states at the Fermi level may be quite different.", "r²SCAN can give a metal moments that are too large, or that the real one lacks, and can choose the wrong order."], "caution": "The crystal's structure or ground state is in some doubt; see the notes after the results.", "structure": {"origin_choice": 2, "cell": {"a": 3.83, "c": 8.381}, "sites": [["U", "2c", 0.25, 0.25, 0.3576], ["Cu", "2a", 0.75, 0.25, 0], ["As", "2c", 0.25, 0.25, 0.8184], ["N", "2b", 0.75, 0.25, 0.5]], "relaxed_in": "r²SCAN", "starting_structure": "a calculated one from the Alexandria database"}, "values": {"mean_charges_e": {"U": 2.16, "Cu": 0.17, "As": -0.88, "N": -1.45}, "mean_basin_volumes_Å3": {"U": 17.3, "Cu": 12.7, "As": 20.7, "N": 10.8}}, "ground_state": {"method": "r²SCAN", "program": "our DFT code", "energy_above_hull_meV_per_atom": 0, "magnetic_order": "ferromagnetic"}, "notes_on_the_results": {"notes": ["The remaining notes are on the crystal's structure and ground state.", "The ground state's moments on uranium are the spins alone, without the orbital moments that spin–orbit coupling brings. The real moments on uranium, and their order, may be quite different, and in many such metals they vanish."]}, "run_times": {"this_property": ["Our DFT code, r²SCAN single point with Bader charges (8 atoms, 648 k-points, spin-polarised): 1.7 min on 4 vCPUs (Intel Xeon)."]}}